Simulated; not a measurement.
{"formula": "Bi2ZnSe4", "space_group": "C2/m", "property": "orbital make-up of the electronic states", "method": {"name": "r²SCAN+rVV10, with Löwdin's projections of the states", "program": "our DFT code", "known_error": "In our tests on 61 crystals, our DFT code and VASP agreed within 0.05 eV on a centre and 1 point on a share nine times in ten, but another choice of orbitals often changes a share by 10 to 60% of itself, and typically moves a centre by 0.1 eV, or by 0.3 for an early metal's d and 0.7 for a metal's p."}, "notes": ["Our DFT code projects the states on free atoms' orbitals, made orthogonal by Löwdin's method, and our own script averages over energy, so counts and shares are approximate.", "A shell's centre is the mean energy of the middle 80% of its filled states, over all its element's atoms, and its marks are the means around their 10% and 90% points. Its count includes its share of the bonds, so a formally empty shell has one too.", "In our tests against measurement (in arXiv:1505.05245 and arXiv:2007.11150), r²SCAN put the d states of Zn and Cd 1.6 to 3.2 eV too high.", "Energies are from the valence-band top, and states are counted down to −17 eV. A shell may have gaps between its marks, so its centre is a mean and needn't be a level. Weight in a distant band can pull a mark far out, and the centre too.", "The shares of the highest filled and the lowest empty state are means over any states that are degenerate with them. Those within 0.3 eV can differ, since a flatter band nearby can outweigh that state.", "The rest of the states lies in shells that aren't named, such as most elements' outer s, or in no orbital, as between the atoms. Most metals' empty p shells aren't projected on, so their neighbours' counts and shares take in part of that weight.", "These states are calculated without spin–orbit coupling, which would split Bi 6p and Se 4p.", "The remaining notes are on the crystal's structure and ground state.", "Without spin–orbit coupling, the gap in r²SCAN+rVV10 of a compound of Pb, Bi or Po can be far wider than the real one, as it is in PbTe and Bi₂Te₃.", "With spin–orbit coupling a gap in r²SCAN+rVV10 is usually too narrow, so it needn't be nearer the real one than the gap without."], "values": {"filled_shells": {"Bi 6s": {"electrons_per_atom": 2.0, "centre_eV": -10.28, "lower_mark_eV": -13.6, "upper_mark_eV": -4.0}, "Bi 6p": {"electrons_per_atom": 2.3, "centre_eV": null, "lower_mark_eV": null, "upper_mark_eV": -1.6}, "Zn 3d": {"electrons_per_atom": 10.0, "centre_eV": -6.66, "lower_mark_eV": -6.8, "upper_mark_eV": -6.5}, "Se 4p": {"electrons_per_atom": 4.7, "centre_eV": -2.32, "lower_mark_eV": -5.1, "upper_mark_eV": -0.6}}, "shares_within_0.3_eV_of_the_valence_band_top_percent": {"Se 4p": 84, "Bi 6s": 10, "Bi 6p": 3, "Zn 3d": 1, "the rest": 3}, "shares_within_0.3_eV_of_the_conduction_band_bottom_percent": {"Bi 6p": 58, "Se 4p": 18, "Bi 6s": 1, "the rest": 23}, "shares_of_the_highest_filled_state_percent": {"Se 4p": 85, "Bi 6s": 8, "Bi 6p": 2, "Zn 3d": 2, "the rest": 2}, "shares_of_the_lowest_empty_state_percent": {"Bi 6p": 60, "Se 4p": 15, "Bi 6s": 1, "the rest": 24}}, "structure": {"cell": {"a": 13.294, "b": 4.125, "c": 14.887, "beta": 116.45}, "sites": [["Bi", "4i", 0.2222, 0, 0.3731], ["Bi", "4i", 0.3516, 0, 0.1385], ["Zn", "2a", 0, 0, 0], ["Zn", "2c", 0, 0, 0.5], ["Se", "4i", 0.014, 0, 0.1675], ["Se", "4i", 0.156, 0, 0.6712], ["Se", "4i", 0.335, 0, 0.9488], ["Se", "4i", 0.4005, 0, 0.5651]], "relaxed_in": "r²SCAN+rVV10", "starting_structure": "a calculated one from the Open Quantum Materials Database"}, "ground_state": {"method": "r²SCAN+rVV10", "program": "our DFT code", "energy_above_hull_meV_per_atom": 61, "magnetic_order": "none"}, "notes_on_the_results": {"notes": ["Part of Bi 6p lies far down, among the s bands, which pull its lower mark down to −11.1 eV, and can pull its centre too, which comes out at −3.85 eV, so neither is given as a value."]}, "run_times": {"this_property": ["Our DFT code, r²SCAN+rVV10 single point with density of states (14 atoms, 7×7×7 k-mesh, 14×14×14 k-mesh for the density of states): 4.7 min on 16 vCPUs (Intel Xeon)."]}}